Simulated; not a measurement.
{"formula": "Cu5Au2Zn4", "space_group": "C2/m", "property": "electric field gradients and quadrupole couplings", "method": {"name": "r²SCAN", "program": "dft", "known_error": "These runs use's own PAW data, which differ from the ground state's."}, "notes": ["The gradients are for atoms at rest. Vzz is the tensor's principal value of largest size. A coupling is the size of eQVzz/h, for the isotope's tabulated quadrupole moment Q (Stone, IAEA, INDC(NDS)-0833, 2021). A site's number counts its element's sites in the structure's order.", "Spin–orbit coupling is left out, which can move the gradients at and beside Au. In our tests it moved some heavy elements' by next to nothing, and Bi's in Bi₂Se₃ by over half."], "caution": "Some of these results are doubtful; see the notes after them.", "values": {"sites": {"Cu1": {"Vzz_1e21_V_per_m2": -2.61, "asymmetry": 0.62, "isotope": "63Cu", "quadrupole_coupling_size_MHz": 13.9, "highest_NQR_line_MHz": 7.38}, "Cu2": {"Vzz_1e21_V_per_m2": 1.48, "asymmetry": 0.75, "isotope": "63Cu", "quadrupole_coupling_size_MHz": 7.88, "highest_NQR_line_MHz": 4.29}, "Cu3": {"Vzz_1e21_V_per_m2": -0.97, "asymmetry": 0.87, "isotope": "63Cu", "quadrupole_coupling_size_MHz": 5.14, "highest_NQR_line_MHz": 2.88}, "Au": {"Vzz_1e21_V_per_m2": 5.74, "asymmetry": 0.88, "Vzz_axis": "along b", "isotope": "197Au", "quadrupole_coupling_size_MHz": 75.9, "highest_NQR_line_MHz": 42.6}, "Zn1": {"Vzz_1e21_V_per_m2": -1.79, "asymmetry": 0.1, "isotope": "67Zn", "quadrupole_coupling_size_MHz": 5.28, "highest_NQR_line_MHz": 1.58}, "Zn2": {"Vzz_1e21_V_per_m2": null}}}, "structure": {"cell": {"a": 13.775, "b": 3.729, "c": 5.916, "beta": 104.32}, "sites": [["Cu", "2a", 0, 0, 0], ["Cu", "4i", 0.2702, 0, 0.3523], ["Cu", "4i", 0.3594, 0, 0.8292], ["Au", "4i", 0.0971, 0, 0.4539], ["Zn", "4i", 0.1819, 0, 0.9152], ["Zn", "4i", 0.4571, 0, 0.2584]], "relaxed_in": "r²SCAN", "starting_structure": "a calculated one from the Alexandria database"}, "ground_state": {"method": "r²SCAN", "program": "dft", "energy_above_hull_meV_per_atom": 27, "magnetic_order": "none"}, "notes_on_the_results": {"notes": ["In 10²¹ V/m², Vzz comes out as +0.29 (asymmetry 0.48) at Zn2. That isn't given as a value, since it changes much with the k-points.", "By Löwdin's projections in the DFT code, Au's d orbitals hold 9.76 electrons, and dxy + dx²−y² − (dxz + dyz)/2 − dz² is −0.01, with z along the axis of Vzz. These counts move charge from anions to cations, so they compare only between sites with like neighbours, and to about 0.03 electron. A positive imbalance makes Vzz more positive, but uneven p orbitals, which aren't counted, often outweigh it.", "The gradient at Au is less sure than the known error says. Those of linear gold(I) were 11 to 38% too small, and those of square-planar gold(III) up to 1.9 mm/s off, most of all where the measured one is near zero.", "At Cu1, Cu2, Cu3 and Zn1, a coarser mesh of k-points may change the gradient by up to a quarter, or by 0.04 × 10²¹ V/m² where it is small.", "Where the asymmetry is near 1, Vzz's sign and axis say little."]}, "run_times": {"this_property": ["r²SCAN single point with electric field gradients (11 atoms, 1,296 k-points): 42 s on 16 vCPUs (Intel Xeon).", "r²SCAN single point with electric field gradients on a coarser k-mesh as a check (11 atoms, 588 k-points): 41 s on 4 vCPUs (Intel Xeon).", "r²SCAN single point (11 atoms, 588 k-points): 28 s on 16 vCPUs (AMD EPYC).", "Together these used 21 vCPU-minutes."]}}